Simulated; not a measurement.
{"formula": "BaAlBO4", "space_group": "Cm", "property": "lattice thermal conductivity", "of": {"temperature_K": 300}, "method": {"name": "the phonons' Boltzmann equation by relaxation times, with three-phonon and isotope scattering, and wave-like tunnelling between branches, on forces from r²SCAN", "program": "The DFT code and phono3py 4.13, with our own scripts for the force constants", "known_error": "In our tests near 300 K, some in PBEsol, crystals that were too anharmonic for this method or had imaginary modes came out at 0.3 to 4 times the measured value."}, "notes": ["The crystal is taken as perfectly ordered, and any mixing of its elements on one kind of site, as in a solid solution, would usually lower the conductivity, and greatly if their masses differ widely.", "An element's sites are numbered in the order in which the structure lists them.", "Wavevectors q are in the reciprocal axes of the conventional cell.", "The remaining notes are on the crystal's structure and ground state.", "The gap in r²SCAN is typically 20 to 30% too narrow, by our tests."], "caution": "Some of these results are doubtful; see the notes after them.", "values": {"conductivity_W_per_m_K": null}, "structure": {"cell": {"a": 8.806, "b": 5.204, "c": 5.036, "beta": 124.73}, "sites": [["Ba", "2a", 0, 0, 0], ["Al", "2a", 0.4825, 0, 0.4853], ["B", "2a", 0.7306, 0, 0.2335], ["O", "2a", 0.5665, 0, 0.2445], ["O", "2a", 0.6664, 0, 0.8917], ["O", "4b", 0.3439, 0.2695, 0.3984]], "relaxed_in": "r²SCAN", "starting_structure": "a calculated one, made by putting other elements into a structure from the Materials Project or the Crystallography Open Database and relaxing it with the learned potential PET-OMat"}, "ground_state": {"method": "r²SCAN", "program": "dft", "energy_above_hull_meV_per_atom": 26, "magnetic_order": "none"}, "notes_on_the_results": {"notes": ["The conductivity isn't settled, since the fitted force constants give imaginary phonons, among them one of 12i cm⁻¹ at q = (1, 0, 1/2) (in the Brillouin zone of Cm), with 84% of its kinetic energy on O (50% on O2 and 33% on O3), so the crystal may be unstable at 0 K in this method, though the error from the fit or the k-points can be as large in a soft mode.", "With the imaginary modes simply left out, phono3py gives 2.3 W/(m K) at 300 K, as a mean over directions, with principal values from 1.9 to 2.5. That is by relaxation times and tunnelling, and without four-phonon scattering. It may be far off, and counts as no value. In our test in DFT, five real crystals with modes of up to 110i cm⁻¹ came out at 0.3 to 1.9 times their measured conductivities.", "Its harmonic spectrum, by frozen waves, leaves it unsettled whether any mode is imaginary. The lowest came out at 15i cm⁻¹ at q = (1, 0, 1/2)."]}, "run_times": {"this_property": ["Drawing of randomly displaced supercells: 1 s on 4 vCPUs (AMD EPYC).", "r²SCAN single point, 210 runs: from 5 s (21 atoms, 9 k-points) to 20 s (35 atoms, 12 k-points) on 4 vCPUs (AMD EPYC), summing to 38 min.", "r²SCAN DFPT permittivity and Born charges with their ground state (7 atoms, 105 k-points, further k-points of its own for the field's response): 7 s on 4 vCPUs (Intel Xeon 6975P-C).", "phono3py, harmonic phonons, after a fit of force constants to given forces (7 atoms, 1,694 q-points): 2.5 min on 16 vCPUs (AMD EPYC).", "phono3py, phonon Boltzmann transport by relaxation times with three-phonon scattering, after a fit of force constants to given forces (7 atoms, 1,694 q-points): 6.9 min on 16 vCPUs (AMD EPYC).", "Together these used 5.1 vCPU-hours."]}}